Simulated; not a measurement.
{"formula": "K3YSi2O7", "space_group": "P6_3/mmc", "property": "band gap", "method": {"name": "HSE06, without phonons or spin–orbit coupling, but for the values that name the coupling", "program": "dft"}, "structure": {"cell": {"a": 5.775, "c": 14.102}, "sites": [["K", "2b", 0, 0, 0.25], ["K", "4f", "1/3", "2/3", 0.5882], ["Y", "2a", 0, 0, 0], ["Si", "4f", "1/3", "2/3", 0.133], ["O", "2c", "1/3", "2/3", 0.25], ["O", "12k", 0.1795, 0.359, 0.0965]], "relaxed_in": "r²SCAN", "starting_structure": "a calculated one from the Materials Cloud three-dimensional crystals database, as copied in the data set Massive Atomic Diversity"}, "values": {"band_gap_eV": 5.18, "gap_type": "direct", "valence_top_at": "Γ", "conduction_bottom_at": "Γ", "least_direct_gap_eV": 5.18, "band_gap_with_spin_orbit_eV": 5.18}, "ground_state": {"method": "r²SCAN", "program": "dft", "energy_above_hull_meV_per_atom": 0, "band_gap_eV": 4.17, "magnetic_order": "none"}, "notes_on_the_results": {"notes": ["Spin–orbit coupling doesn't change the gap in r²SCAN on this structure, and so is taken not to change HSE06's."], "on_the_method": {"known_error": "In our tests on crystals other than halides to which it gave 4 to 6 eV, HSE06 missed 14 measured band gaps by 0.4 eV on average, nearly always too narrow, and 28 edges of absorption by as much, either way."}}, "run_times": {"this_property": ["HSE06 single point with band energies (26 atoms, 32 k-points, bands at 2 k-points): 30 s on 16 vCPUs (Intel Xeon).", "r²SCAN+SOC single point with band energies (26 atoms, 32 k-points, with a search for the band edges over many further k-points): 15 s on 16 vCPUs (AMD EPYC).", "Together these used 12 vCPU-minutes.", "Of these, the runs added for a study of the band edges with spin–orbit coupling (methods run: r²SCAN+SOC) used 4.0 vCPU-minutes.", "A calculation may also rest on runs that weren't added for it."]}}